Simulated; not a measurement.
{"formula": "Li3Sr3Ni4N4", "space_group": "Immm", "property": "Bader charges", "method": {"name": "r²SCAN, with Bader's analysis of the density", "program": "our DFT code", "known_error": "In our tests on over 100 crystals, our DFT code's and VASP's mean charges of an element differed by 0.01 e in the median, and by about 0.3 e at most, in perchlorates, where our DFT code's match a calculation with all the electrons."}, "notes": ["Sites are numbered by element in the order of the structure's list, and are given only where an element's atoms differ by 0.05 e or more.", "A Bader charge is not an oxidation state: in a salt it's usually smaller, and in an alloy it also counts how the atoms share the space.", "Our own script averages the atoms' charges, and gives any maximum of the density on a bond between two like atoms of a non-metal or metalloid to those atoms.", "Electrons between the atoms, as in an electride, count as an atom's unless the density has a maximum there."], "caution": "The crystal's structure or ground state is in some doubt; see the notes after the results.", "structure": {"cell": {"a": 4.014, "b": 6.988, "c": 16.68}, "sites": [["Li", "2a", 0, 0, 0], ["Li", "4j", 0.5, 0, 0.1159], ["Sr", "2c", 0.5, 0.5, 0], ["Sr", "4i", 0, 0, 0.2817], ["Ni", "8l", 0, 0.2502, 0.1196], ["N", "4i", 0, 0, 0.12], ["N", "4j", 0.5, 0, 0.3836]], "relaxed_in": "r²SCAN", "starting_structure": "a calculated one from the Materials Project"}, "values": {"mean_charges_e": {"Li": 0.86, "Sr": 1.42, "Ni": -0.11, "N": -1.6}, "charges_of_unlike_sites_e": {"Sr1": 1.48, "Sr2": 1.39, "N1": -1.71, "N2": -1.5}, "mean_basin_volumes_Å3": {"Li": 3.8, "Sr": 20.0, "Ni": 23.7, "N": 16.9}}, "ground_state": {"method": "r²SCAN", "program": "our DFT code", "energy_above_hull_meV_per_atom": 0, "magnetic_order": "antiferromagnetic", "kind_of_order_is_decided_in_this_method": false}, "notes_on_the_results": {"notes": ["The remaining notes are on the crystal's structure and ground state.", "The magnetic order is undecided, since the lowest states are too close to rank with confidence. DFT often gives a metal weak moments that the real one lacks, so this one's may not be real."]}, "run_times": {"this_property": ["Our DFT code, r²SCAN single point with Bader charges (28 atoms, 216 k-points, spin-polarised): 2.3 min on 16 vCPUs (AMD EPYC)."]}}